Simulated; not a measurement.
{"formula": "BiCuO2", "space_group": "P2_1/m", "property": "point defect", "of": {"defect": "Cu on Bi's site"}, "method": {"name": "r²SCAN+rVV10 supercell at one k-point, searched from several starting structures in PBEsol, relaxed in VASP, given its energies by single points in our DFT code, corrected for its size, and set against HSE06's band edges", "program": "VASP 6.6.1 for the supercells' structures, with our DFT code for their energies, our DFT code for the band edges and the permittivity, our DFT code for the search for higher spins, and pydefect 0.10.1 for the correction", "known_error": "This sort of defect wasn't checked systematically, but donors' levels deeper than 0.1 eV were 0.4 eV from measured ones on average, and anion vacancies' 0.6 eV; formation energies were 0.5 eV off for Schottky and Frenkel pairs, nearly all in halides, and a like calculation of neutral oxygen vacancies was 0.8 eV off. All those tests but the oxygen vacancies' had VASP's energies for the supercells, and not our DFT code's. For those energies the cells weren't relaxed again in our DFT code, which would usually change the energies only slightly."}, "notes": ["Charges from 0 to −4 were calculated, in a supercell of 64 atoms whose images lie 9.7 Å apart. There, at one mean-value k-point, away from Γ, VASP relaxed 15 defect structures with PBEsol, and then, with r²SCAN+rVV10, the best at each charge that the defect held. A relaxation stops, often at its first step in the second functional, once it is predicted to gain under 4 meV more in the first or 8 meV in the second, and that gain is counted. One that runs out of steps may have up to 50 meV left. The size correction (after Kumagai and Oba) uses a static permittivity of 7 to 37 by axis.", "The remaining notes are on the crystal's structure and ground state.", "r²SCAN binds monovalent Cu in oxides too weakly against divalent Cu and the metal, by about 0.1 eV for each Cu atom in our test against measurement. So it makes Cu₂O unstable against CuO and Cu, though the real one is stable.", "r²SCAN+rVV10 puts Cu's and Ag's filled d levels too high, so such a compound's gap is typically 0.8 to 1.5 eV too narrow, and can close."], "caution": "Some of these results are doubtful; see the notes after them.", "structure": {"cell": {"a": 6.019, "b": 3.559, "c": 6.624, "beta": 117.71}, "sites": [["Bi", "2e", 0.0864, 0.25, 0.2723], ["Cu", "2e", 0.4667, 0.25, 0.8393], ["O", "2e", 0.1248, 0.25, 0.6964], ["O", "2e", 0.7994, 0.25, 0.9205]], "relaxed_in": "r²SCAN+rVV10", "starting_structure": "a calculated one from the Materials Project"}, "values": {"host_band_gap_eV": 1.83, "stable_charges": null, "transition_levels": [{"charges": "0/-1", "above_valence_band_eV": null, "below_conduction_band_eV": null}, {"charges": "-1/-2", "above_valence_band_eV": 1.74, "below_conduction_band_eV": 0.09}], "formation_energy_with_fermi_level_at_valence_band_top_eV": {"0": null, "-1": 1.87, "-2": 3.6}, "formation_energy_with_fermi_level_in_mid_gap_eV": 0.95, "growth_for_these_energies": {"favours_the_defect": "most", "chemical_potentials_from_elements_at_0_K_eV": {"Cu": 0.0, "Bi": -1.04}, "in_equilibrium_with": ["the phases into which the crystal would decompose, in its place", "elemental Cu", "solid Bi₂CuO₄ from the Materials Project", "solid CuO from the Materials Project"]}, "opposite_growth": {"chemical_potentials_from_elements_at_0_K_eV": {"Cu": 0.0, "Bi": -0.7}, "in_equilibrium_with": ["the phases into which the crystal would decompose, in its place", "elemental Cu", "solid Bi₂CuO₄ from the Materials Project", "solid Bi₂O₃ from the Materials Project"], "adds_to_formation_energy_eV": 0.35}, "unpaired_electrons": {"0": null, "-1": 1, "-2": 0}}, "ground_state": {"method": "r²SCAN+rVV10", "program": "our DFT code", "energy_above_hull_meV_per_atom": 63, "magnetic_order": "none"}, "notes_on_the_results": {"notes": ["Aligned by the mean electrostatic potential, HSE06's valence-band top lies 0.66 eV below r²SCAN+rVV10's, and its conduction-band bottom 0.21 eV above r²SCAN+rVV10's, whose gap is 0.96 eV with the supercell's settings. These values leave out spin–orbit coupling, which narrows the ground state's gap by 0.07 eV. Unless it is said below, a deep level stays put while those edges move, so its depth changes by that edge's shift.", "The formation energies and levels are from single points in our DFT code with r²SCAN+rVV10, at the same k-point, on the structures that VASP relaxed: the perfect cell's and the defect's at charges of 0, −1 and −2. The elements' energies are our DFT code's too, as the chemical potentials are. The structures, the spins, the orbitals that decide which states count and the relaxation that follows a capture are VASP's. So are r²SCAN's own gap and band edges above.", "At a charge of −2, it has 3 O at 1.92 to 2.17 Å, where Bi had 5 O at 2.16 to 2.47 Å (of which 2 O are now 3.30 Å away), and lies 1.3 Å off the site. At a charge of −1, with one unpaired electron and 57% of the atoms' spin on one Cu, it has 4 O at 1.94 to 2.09 Å, where Bi had 5 O at 2.16 to 2.47 Å (of which 2 O are now 3.18 Å away), and lies 1.0 Å off the site. At a charge of 0, it has 4 O at 1.90 to 2.01 Å, where Bi had 5 O at 2.16 to 2.47 Å (of which 2 O are now 3.23 Å away), and lies 1.0 Å off the site.", "These energies put the crystal 63 meV per atom above its competing phases of other formulas, so it is taken as level with them, which narrows the chemical potentials' range or fixes them.", "Where a closed shell's last filled and first empty orbitals lay close in energy and were at least partly localised, our DFT code relaxed it in r²SCAN+rVV10 both without spin and as a triplet. For the charge of 0, where they lay 0.25 eV apart, the triplet puts a hole into the valence band, and so isn't counted as a state of the defect; its total energy is 0.03 eV lower than the closed shell's. With the true, wider gap the defect might hold such a triplet, so the spin at 0 is unsure in r²SCAN+rVV10. No state with opposed spins and no net moment was sought.", "The following capture's numbers are only for information, and aren't settled, since the energy of one of its two charges isn't. At a charge of 0 the defect can capture an electron from the conduction-band bottom, which frees 1.20 eV. The atoms then move, by 1.3 amu^½ Å in mass-weighted distance, and give 0.32 eV to phonons, so the emission peaks at 0.88 eV. Of that relaxation, 0.20 eV is the correction for the cell's size, mostly for the ions' polarisation beyond it. The motion and its forces are only those within the cell. By the forces that set off that motion, the phonons' mean energy is 53 meV. That makes the band 0.31 eV wide at half its height in the cold, and 0.35 eV at 300 K. The classical barrier to capture and the Huang–Rhys factor are too sensitive to the small forces that were left on the initial structure to be given. Any error in HSE06's gap passes into these energies. Stiff modes rule the phonons' mean energy, so a Huang–Rhys factor made from it would be a lower bound. This isn't the light of a transition within Cu's own d or f shells, which wasn't calculated. In our tests in GaN, this method's emission peaks were 0.15 to 0.9 eV too low.", "Where Cu has a partly filled d or f shell, its levels are less sure, since r²SCAN misplaces such a shell. No run was made at a positive charge, since the search stops where PBEsol shows no level of the defect's own for more holes, so such a state isn't ruled out. That near the conduction-band bottom, and at so high a charge, (−1/−2) may not lie in the gap at all, given the error of the correction for the cell's size.", "This method gives each carrier all of its band edge's move from r²SCAN to HSE06, or none of it, though a carrier may really take a part. Carriers that several atoms near the defect share are given none, which may leave the calculated state too low at a charge of 0. So the energy at a charge of 0 turns on that, and isn't settled. That leaves the list of stable charges and the level (0/−1) unsettled.", "These numbers aren't settled, and are only for information. The charges that came out stable are 0, −1 and −2. With the Fermi level at the valence-band top, the formation energy came out at 1.24 eV at a charge of 0. Counted from the valence-band top, the runs put the level (0/−1) at 0.63 eV.", "O₂ is taken as no richer than at 1000 K and 1 bar, and all else is at 0 K. With the Fermi level less than 0.03 eV below the conduction-band bottom its energy is below zero, so it would form until it had pushed the Fermi level back. No growth is in equilibrium with so unstable a crystal. Its own atoms' chemical potentials are on average 0.06 eV higher than those that are used, and one element's may be many times that, which would shift the formation energies, but not the levels.", "The level (−1/−2) lies inside r²SCAN's own conduction band, and would leave the gap if it moved with that edge to HSE06's. Each charge's spin was chosen at a k-point that splits degenerate levels, and in PBEsol unless another came close there or a triplet was run as above, so a higher one may be the true one. Only the nearest neighbours are listed, so longer bonds may be left out.", "The remaining notes are on the crystal's structure and ground state.", "Learned potentials relaxed some other structures of this formula and put them higher, and DFT didn't calculate them, so one may still be lower."]}, "run_times": {"this_property": ["Our DFT code, r²SCAN single point, 2 runs (8 atoms): 7 s (80 k-points) and 12 s (288 k-points) on 4 vCPUs (AMD EPYC).", "Our DFT code, r²SCAN single point with band energies, 3 runs (8 atoms, 80 k-points): from 9 s (bands at 42 k-points) to 17 s (bands at 153 k-points) on 4 vCPUs (AMD EPYC), summing to 35 s.", "Our DFT code, HSE06 single point with band energies (8 atoms, 128 k-points, bands at 2 k-points): 60 s on 16 vCPUs (AMD EPYC).", "Our DFT code, r²SCAN single point with band energies (8 atoms, 150 k-points, bands at 4 k-points): 9 s on 4 vCPUs (AMD EPYC).", "Our DFT code, r²SCAN DFPT Γ-point phonons, permittivity and Born charges with their ground state (8 atoms, 180 k-points, further k-points of its own for the field's response): 44 s on 16 vCPUs (AMD EPYC).", "pydefect, finite-size charge corrections, 15 runs: 2 to 3 s each on 4 vCPUs, summing to 32 s.", "Our DFT code, r²SCAN+rVV10 relaxation of a supercell's atoms, to compare its spins, 2 runs (64 atoms, 1 k-point): 2.0 min (3 steps) and 5.7 min (spin-polarised, 4 steps) on 4 vCPUs (Intel Xeon).", "Our DFT code, r²SCAN+rVV10 single point, 4 runs (64 atoms, 1 k-point): from 33 s to 79 s (spin-polarised, charged cell) on 4 vCPUs (Intel Xeon), summing to 3.2 min.", "Our DFT code, r²SCAN+rVV10 single point with band energies (8 atoms, 150 k-points, bands at 4 k-points): 10 s on 4 vCPUs (Intel Xeon).", "Its runs, timed or not, include those on the perfect crystal, and any on an element, but not those behind its hull of competing phases."]}}